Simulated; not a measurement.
{"formula": "Ta2NiZn3", "space_group": "P6_3/mmc", "property": "magnetic moments under pressure", "method": {"name": "r²SCAN, from cells of slightly less and more volume with the shape and atoms relaxed, at 0 K", "program": "dft", "known_error": "In our tests of r²SCAN on three strongly magnetic metals, the net moment's fall with pressure was within 12% of the measured one in two of them, but three times too small in YFe₂, and in 29 crystals whose d ln m/d ln V was 1 or more, another meta-GGA found no magnetic order in half, and typically differed by a factor of two in the rest."}, "notes": ["The values leave out spin–orbit coupling."], "caution": "The crystal's structure or ground state is in some doubt; see the notes after the results.", "values": {"log_moment_slope_with_log_volume": 3.22, "hydrostatic_bulk_modulus_GPa": 181}, "structure": {"cell": {"a": 4.944, "c": 7.964}, "sites": [["Ta", "4f", "1/3", "2/3", 0.0628], ["Ni", "2a", 0, 0, 0], ["Zn", "6h", 0.8316, 0.6632, 0.25]], "relaxed_in": "r²SCAN", "starting_structure": "a calculated one from the Alexandria database"}, "ground_state": {"method": "r²SCAN", "program": "dft", "energy_above_hull_meV_per_atom": 40, "magnetic_order": "ferromagnetic"}, "notes_on_the_results": {"notes": ["With 2% less and more volume (steps of 0.02 in ln V), and the shape and atoms relaxed, in the same magnetic order, the pressure changes by +3.79 and −3.46 GPa, which is a bulk modulus of 181 GPa. Each 1% of volume changes a by 0.33% and c by 0.34%.", "The integral of the spin density's size, which is 0.26 μB per atom, changes by −5.83% when squeezed and by +7.03% when stretched, so d ln m/d ln V is 3.22. The net moment changes by −0.071 and +0.088 μB per formula unit.", "The remaining notes are on the crystal's structure and ground state.", "DFT often gives a metal weak moments that the real one lacks, so this one's may not be real."]}, "run_times": {"this_property": ["r²SCAN relaxation in a fixed cell, 7 runs (12 atoms, 700 k-points, spin-polarised): from 28 s (2 steps) to 49 s (3 steps) on 16 vCPUs (Intel Xeon), summing to 4.3 min."]}}